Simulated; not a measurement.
{"material": "CoAl(110) on Mo₂C(110) (ζ-Fe₂N structure)", "family": "metal films on conducting carbides and nitrides", "design": {"metal": "CoAl(110)", "substrate": "Mo2C(110)"}, "interface": "CoAl(110) on Mo₂C(110) (ζ-Fe₂N structure)", "metal_structure": "caesium chloride", "model": "A clean film on a clean face, at 0 K. It is strained to a common cell with at least six of its atoms to a layer, and never to a smaller one or a multiple of that, even where the two lattices match, so it usually meets the face at many different sites. The work of adhesion is the work to part them, or twice the metal's surface energy if that is less. The contact angle follows from it by the Young–Dupré equation.", "method": "r²SCAN+rVV10 with PAW at 450 eV, in the DFT code. The learned potential PET-MAD searched for the face's reconstruction and the film's placing, and DFT relaxed the lowest that it found, with the ceramic's lower half held and the film's outer layers rigid. There is no dipole correction. Each material's crystal and surface energy, and an insulator's band edges, were calculated once beforehand, and aren't among this design's timed runs.", "check_against_measurements": {"summary": "The work of adhesion was compared with published wetting, mostly read at second hand (Samsonov 1980, Xiao 1996, Nicholas 1998, Frage 2002, and others). Nearly all is of liquid drops, whose works were divided by 0.78, the median ratio of the liquids' measured tensions to the calculated surface energies. Only six pairs on these crystals were scored, too few for a verdict. Changes between Ag, Cu, Co and Ni on TiN were 0.89 J/m² off, against 1.68 for predicting none. The one change of substrate was 2.7 J/m² off, against a single doubtful angle for Co on ZrN, so the least change is supported only for a change of metal. On TiN and TiC, Ag, Cu, Co and Sn came out 0.5 to 1.2 J/m² too high. Pairs that reacted in the laboratory or were disputed were left out, though some are allowed here, such as Co on TiC. The angle was not scored, and the height is unchecked. Those six are all on the rock salt structure. Two that were found later, Cu on Mo₂C and Ag on Ti₂SnC, were missed by 0.1 and 0.2 J/m². The second was calculated to wet fully, so its value is just twice silver's surface energy. The other structures are unchecked, as are films of Sb, Bi and compounds.", "properties": {"work of adhesion": {"bar": "missed, with an error in a change of 1.30 J/m² where at most 0.45 was allowed, on 4 independent changes where 8 were needed", "least_change_taken_as_resolved": "1.5 J/m²"}}}, "warnings": ["The film is perfectly ordered, and none of its elements is let gather at a face. Its contact angle is only formal."], "caution": "Some of these results are doubtful; see the notes after them.", "work_of_adhesion_J_per_m2": 3.78, "work_to_part_J_per_m2": 3.78, "work_to_part_before_sides_relax_J_per_m2": 5.22, "work_to_part_by_PET_MAD_J_per_m2": 3.18, "given_back_as_sides_relax_J_per_m2": {"film": 0.95, "ceramic": 0.48}, "contact_angle_degrees": 65, "metal_surface_energy_J_per_m2": 2.67, "ceramic_surface_energy_mean_of_both_faces_J_per_m2": 3.33, "first_layer_above_highest_ceramic_atom_angstrom": 1.84, "first_layer_to_nearest_ceramic_atom": {"Al–Mo": {"least_angstrom": 2.47, "mean_angstrom": 2.7, "film_atoms": 11, "film_atoms_near_the_least": 7, "near_means_within_angstrom": 0.35}, "Al–C": {"least_angstrom": 2.57, "mean_angstrom": 3.3, "film_atoms": 11, "film_atoms_near_the_least": 3, "near_means_within_angstrom": 0.35}, "Co–Mo": {"least_angstrom": 2.24, "mean_angstrom": 2.55, "film_atoms": 11, "film_atoms_near_the_least": 5, "near_means_within_angstrom": 0.35}, "Co–C": {"least_angstrom": 1.88, "mean_angstrom": 3.18, "film_atoms": 11, "film_atoms_near_the_least": 2, "near_means_within_angstrom": 0.35}}, "in_the_top_angstrom_of_a_cell_of_the_bare_face": "4 Mo and 2 C", "area_angstrom2": 119.5, "film_principal_strains": [0.0044, -0.0367], "angle_as_laid_between_film_shortest_in_plane_bond_and_face_shortest_repeat_degrees": 26.2, "k_mesh": [3, 2, 1], "crystals": ["Mo₂C is indexed in Pbcn, with a = 4.718 Å, b = 6.040 Å, c = 5.197 Å, as DFT relaxed it. It started from the Materials Project's entry mp-1552, which PET-MAD relaxed first.", "CoAl is indexed in Pm-3m, with a = 2.818 Å, as DFT relaxed it. It started from the Materials Project's entry mp-284, which PET-MAD relaxed first."], "structure_relaxed_by_PET_MAD": {"cell_angstrom": [[-7.664, 5.197, 0.0], [-7.664, -10.395, 0.0], [0.0, 0.0, 28.992]], "elements": ["Mo", "Mo", "Mo", "Mo", "Mo", "Mo", "Mo", "Mo", "Mo", "Mo", "Mo", "Mo", "C", "C", "C", "C", "C", "C", "C", "C", "C", "C", "C", "C", "Mo", "Mo", "Mo", "Mo", "Mo", "Mo", "Mo", "Mo", "Mo", "Mo", "Mo", "Mo", "Mo", "Mo", "Mo", "Mo", "Mo", "Mo", "Mo", "Mo", "Mo", "Mo", "Mo", "Mo", "C", "C", "C", "C", "C", "C", "C", "C", "C", "C", "C", "C", "Mo", "Mo", "Mo", "Mo", "Mo", "Mo", "Mo", "Mo", "Mo", "Mo", "Mo", "Mo", "Mo", "Mo", "Mo", "Mo", "Mo", "Mo", "Mo", "Mo", "Mo", "Mo", "Mo", "Mo", "C", "C", "C", "C", "C", "C", "C", "C", "C", "C", "C", "C", "Mo", "Mo", "Mo", "Mo", "Mo", "Mo", "Mo", "Mo", "Mo", "Mo", "Mo", "Mo", "Al", "Al", "Al", "Al", "Al", "Al", "Al", "Al", "Al", "Al", "Al", "Co", "Co", "Co", "Co", "Co", "Co", "Co", "Co", "Co", "Co", "Co", "Al", "Al", "Al", "Al", "Al", "Al", "Al", "Al", "Al", "Al", "Al", "Co", "Co", "Co", "Co", "Co", "Co", "Co", "Co", "Co", "Co", "Co", "Al", "Al", "Al", "Al", "Al", "Al", "Al", "Al", "Al", "Al", "Al", "Co", "Co", "Co", "Co", "Co", "Co", "Co", "Co", "Co", "Co", "Co", "Al", "Al", "Al", "Al", "Al", "Al", "Al", "Al", "Al", "Al", "Al", "Co", "Co", "Co", "Co", "Co", "Co", "Co", "Co", "Co", "Co", "Co"], "positions_angstrom": [[-11.03, -2.988, 5.5], [-3.366, 2.209, 5.5], [-3.366, -2.988, 5.5], [-14.864, -4.809, 5.5], [-7.199, 0.388, 5.5], [-7.199, -4.809, 5.5], [-8.489, -2.085, 6.356], [-8.489, -7.283, 6.356], [-8.489, 3.112, 6.356], [-4.656, -5.712, 6.356], [-12.32, -5.712, 6.356], [-4.656, -0.514, 6.356], [-10.36, -1.188, 5.951], [-10.36, -6.386, 5.951], [-2.696, -1.188, 5.951], [-6.528, -6.607, 5.952], [-6.528, 3.788, 5.952], [-6.528, -1.41, 5.952], [-7.717, -3.892, 7.166], [-7.717, -9.089, 7.166], [-7.717, 1.306, 7.166], [-11.549, -3.905, 7.166], [-3.885, 1.293, 7.166], [-3.885, -3.905, 7.166], [-9.634, -4.823, 7.127], [-1.97, 0.374, 7.127], [-9.634, 0.374, 7.127], [-13.467, -2.974, 7.127], [-5.802, 2.224, 7.127], [-5.802, -2.974, 7.127], [-6.932, -5.63, 8.102], [-14.597, -5.63, 8.102], [-6.932, -0.432, 8.102], [-10.766, -2.167, 8.102], [-10.766, -7.365, 8.102], [-3.101, -2.167, 8.102], [-8.235, -2.992, 8.992], [-8.235, -8.189, 8.992], [-8.235, 2.206, 8.992], [-12.068, -4.805, 8.992], [-4.404, 0.393, 8.992], [-4.404, -4.805, 8.992], [-5.556, -7.382, 9.909], [-5.556, 3.013, 9.909], [-5.556, -2.185, 9.909], [-9.388, -0.414, 9.909], [-9.388, -5.612, 9.909], [-1.724, -0.414, 9.909], [-7.485, -6.497, 9.95], [-7.485, 3.898, 9.95], [-7.485, -1.299, 9.95], [-11.317, -1.299, 9.95], [-11.317, -6.497, 9.95], [-3.652, -1.299, 9.95], [-12.478, -3.896, 10.874], [-4.806, 1.298, 10.852], [-4.82, -3.894, 10.86], [-8.646, -3.908, 10.874], [-8.652, -9.091, 10.873], [-8.644, 1.295, 10.852], [-14.41, -4.782, 10.918], [-6.733, 0.402, 10.895], [-6.741, -4.8, 10.914], [-10.566, -3.009, 10.914], [-10.569, -8.189, 10.92], [-2.906, -3.011, 10.886], [-11.699, -0.383, 11.801], [-11.731, -5.602, 11.829], [-4.052, -0.401, 11.804], [-7.874, -2.209, 11.813], [-7.889, -7.39, 11.839], [-7.881, 2.992, 11.796], [-12.967, -3.01, 12.746], [-5.301, 2.24, 12.67], [-5.327, -2.994, 12.704], [-9.133, -4.842, 12.728], [-1.519, 0.471, 12.752], [-9.12, 0.368, 12.682], [-6.467, -5.648, 13.695], [-14.131, -5.473, 13.625], [-6.453, -0.368, 13.61], [-10.242, -2.253, 13.646], [-10.306, -7.429, 13.708], [-2.634, -2.139, 13.613], [-12.17, -1.282, 13.597], [-12.232, -6.478, 13.718], [-4.538, -1.216, 13.668], [-8.319, -1.379, 13.699], [-8.352, -6.606, 13.726], [-8.363, 3.936, 13.602], [-9.574, -3.886, 14.647], [-9.689, -9.081, 14.709], [-9.582, 1.362, 14.555], [-13.379, -3.857, 14.713], [-5.776, 1.276, 14.528], [-5.752, -3.954, 14.609], [-7.651, -3.11, 14.754], [-7.655, -8.295, 14.879], [-7.653, 2.158, 14.48], [-11.453, -4.787, 14.666], [-3.929, 0.418, 14.916], [-3.77, -4.748, 14.558], [-8.692, -0.275, 15.417], [-8.967, -5.653, 15.455], [-1.19, -0.387, 15.379], [-12.452, -2.162, 15.453], [-5.313, 2.994, 15.452], [-4.889, -2.265, 15.392], [-14.962, -8.718, 17.307], [-10.809, -0.214, 17.301], [-9.336, -2.539, 17.182], [-12.906, -4.497, 17.126], [-16.345, -6.5, 17.686], [-19.711, -8.343, 17.66], [-14.254, -2.004, 17.393], [-17.678, -3.901, 17.256], [-21.148, -5.768, 17.3], [-15.518, 0.401, 17.598], [-11.315, -6.726, 17.376], [-13.897, -6.593, 17.549], [-17.643, -8.168, 16.189], [-15.919, -10.861, 17.638], [-11.762, -2.439, 17.61], [-15.325, -4.252, 17.496], [-18.736, -6.069, 17.338], [-13.451, 0.371, 16.284], [-16.59, -1.786, 17.524], [-20.067, -3.662, 17.48], [-14.513, 2.527, 17.407], [-10.359, -4.636, 17.527], [-13.129, -7.742, 19.491], [-16.665, -9.578, 19.444], [-7.548, -1.619, 19.527], [-11.04, -3.5, 19.552], [-14.541, -5.356, 19.498], [-18.038, -7.281, 19.483], [-12.477, -1.092, 19.438], [-15.932, -3.03, 19.481], [-19.408, -4.916, 19.443], [-13.839, 1.226, 19.451], [-17.342, -0.648, 19.493], [-15.546, -7.519, 19.578], [-11.396, 0.975, 19.584], [-10.018, -1.343, 19.448], [-13.489, -3.24, 19.454], [-16.997, -5.146, 19.52], [-20.457, -7.032, 19.5], [-14.905, -0.899, 19.544], [-18.36, -2.788, 19.477], [-14.19, -9.861, 19.466], [-16.29, 1.5, 19.506], [-12.121, -5.599, 19.464], [-14.887, -8.686, 21.499], [-10.706, -0.181, 21.499], [-9.313, -2.543, 21.499], [-12.797, -4.433, 21.499], [-16.28, -6.323, 21.499], [-19.764, -8.213, 21.499], [-14.19, -2.071, 21.499], [-17.674, -3.961, 21.499], [-21.158, -5.851, 21.499], [-15.584, 0.292, 21.499], [-11.403, -6.796, 21.499], [-13.842, -6.559, 21.499], [-17.326, -8.449, 21.499], [-15.932, -10.812, 21.499], [-11.752, -2.307, 21.499], [-15.235, -4.197, 21.499], [-18.719, -6.087, 21.499], [-13.145, 0.056, 21.499], [-16.629, -1.834, 21.499], [-20.113, -3.724, 21.499], [-14.538, 2.418, 21.499], [-10.358, -4.669, 21.499], [-13.145, -7.741, 23.492], [-16.629, -9.631, 23.492], [-7.571, -1.598, 23.492], [-11.055, -3.488, 23.492], [-14.538, -5.378, 23.492], [-18.022, -7.268, 23.492], [-12.448, -1.126, 23.492], [-15.932, -3.016, 23.492], [-19.416, -4.906, 23.492], [-13.842, 1.237, 23.492], [-17.326, -0.653, 23.492], [-15.584, -7.504, 23.492], [-11.403, 1.001, 23.492], [-10.01, -1.362, 23.492], [-13.493, -3.252, 23.492], [-16.977, -5.142, 23.492], [-20.461, -7.032, 23.492], [-14.887, -0.889, 23.492], [-18.371, -2.779, 23.492], [-14.19, -9.867, 23.492], [-16.28, 1.473, 23.492], [-12.1, -5.614, 23.492]]}, "structure_relaxed_by_DFT": {"cell_angstrom": [[-7.664, 5.197, 0.0], [-7.664, -10.395, 0.0], [0.0, 0.0, 28.992]], "elements": ["Mo", "Mo", "Mo", "Mo", "Mo", "Mo", "Mo", "Mo", "Mo", "Mo", "Mo", "Mo", "C", "C", "C", "C", "C", "C", "C", "C", "C", "C", "C", "C", "Mo", "Mo", "Mo", "Mo", "Mo", "Mo", "Mo", "Mo", "Mo", "Mo", "Mo", "Mo", "Mo", "Mo", "Mo", "Mo", "Mo", "Mo", "Mo", "Mo", "Mo", "Mo", "Mo", "Mo", "C", "C", "C", "C", "C", "C", "C", "C", "C", "C", "C", "C", "Mo", "Mo", "Mo", "Mo", "Mo", "Mo", "Mo", "Mo", "Mo", "Mo", "Mo", "Mo", "Mo", "Mo", "Mo", "Mo", "Mo", "Mo", "Mo", "Mo", "Mo", "Mo", "Mo", "Mo", "C", "C", "C", "C", "C", "C", "C", "C", "C", "C", "C", "C", "Mo", "Mo", "Mo", "Mo", "Mo", "Mo", "Mo", "Mo", "Mo", "Mo", "Mo", "Mo", "Al", "Al", "Al", "Al", "Al", "Al", "Al", "Al", "Al", "Al", "Al", "Co", "Co", "Co", "Co", "Co", "Co", "Co", "Co", "Co", "Co", "Co", "Al", "Al", "Al", "Al", "Al", "Al", "Al", "Al", "Al", "Al", "Al", "Co", "Co", "Co", "Co", "Co", "Co", "Co", "Co", "Co", "Co", "Co", "Al", "Al", "Al", "Al", "Al", "Al", "Al", "Al", "Al", "Al", "Al", "Co", "Co", "Co", "Co", "Co", "Co", "Co", "Co", "Co", "Co", "Co", "Al", "Al", "Al", "Al", "Al", "Al", "Al", "Al", "Al", "Al", "Al", "Co", "Co", "Co", "Co", "Co", "Co", "Co", "Co", "Co", "Co", "Co"], "positions_angstrom": [[-11.03, -2.988, 5.5], [-3.366, 2.209, 5.5], [-3.366, -2.988, 5.5], [-14.864, -4.809, 5.5], [-7.199, 0.388, 5.5], [-7.199, -4.809, 5.5], [-8.489, -2.085, 6.356], [-8.489, -7.283, 6.356], [-8.489, 3.112, 6.356], [-4.656, -5.712, 6.356], [-12.32, -5.712, 6.356], [-4.656, -0.514, 6.356], [-10.36, -1.188, 5.951], [-10.36, -6.386, 5.951], [-2.696, -1.188, 5.951], [-6.528, -6.607, 5.952], [-6.528, 3.788, 5.952], [-6.528, -1.41, 5.952], [-7.717, -3.892, 7.166], [-7.717, -9.089, 7.166], [-7.717, 1.306, 7.166], [-11.549, -3.905, 7.166], [-3.885, 1.293, 7.166], [-3.885, -3.905, 7.166], [-9.634, -4.823, 7.127], [-1.97, 0.374, 7.127], [-9.634, 0.374, 7.127], [-13.467, -2.974, 7.127], [-5.802, 2.224, 7.127], [-5.802, -2.974, 7.127], [-6.932, -5.63, 8.102], [-14.597, -5.63, 8.102], [-6.932, -0.432, 8.102], [-10.766, -2.167, 8.102], [-10.766, -7.365, 8.102], [-3.101, -2.167, 8.102], [-8.235, -2.992, 8.992], [-8.235, -8.189, 8.992], [-8.235, 2.206, 8.992], [-12.068, -4.805, 8.992], [-4.404, 0.393, 8.992], [-4.404, -4.805, 8.992], [-5.556, -7.382, 9.909], [-5.556, 3.013, 9.909], [-5.556, -2.185, 9.909], [-9.388, -0.414, 9.909], [-9.388, -5.612, 9.909], [-1.724, -0.414, 9.909], [-7.485, -6.497, 9.95], [-7.485, 3.898, 9.95], [-7.485, -1.299, 9.95], [-11.317, -1.299, 9.95], [-11.317, -6.497, 9.95], [-3.652, -1.299, 9.95], [-12.473, -3.899, 10.881], [-4.8, 1.295, 10.858], [-4.808, -3.898, 10.869], [-8.638, -3.895, 10.876], [-8.642, -9.087, 10.88], [-8.635, 1.303, 10.859], [-14.412, -4.77, 10.899], [-6.736, 0.416, 10.886], [-6.746, -4.784, 10.903], [-10.574, -3.02, 10.896], [-10.574, -8.209, 10.895], [-2.909, -3.017, 10.881], [-11.708, -0.397, 11.794], [-11.715, -5.607, 11.813], [-4.059, -0.411, 11.803], [-7.877, -2.193, 11.818], [-7.894, -7.376, 11.832], [-7.889, 3.011, 11.79], [-12.987, -2.994, 12.729], [-5.331, 2.246, 12.678], [-5.357, -3.005, 12.696], [-9.157, -4.828, 12.711], [-1.55, 0.445, 12.734], [-9.147, 0.389, 12.677], [-6.49, -5.623, 13.643], [-14.156, -5.492, 13.577], [-6.495, -0.355, 13.597], [-10.285, -2.232, 13.623], [-10.334, -7.428, 13.679], [-2.666, -2.162, 13.574], [-12.207, -1.259, 13.598], [-12.246, -6.446, 13.69], [-4.583, -1.23, 13.654], [-8.361, -1.361, 13.698], [-8.384, -6.591, 13.717], [-8.399, 3.923, 13.6], [-9.6, -3.884, 14.596], [-9.68, -9.074, 14.672], [-9.613, 1.363, 14.558], [-13.401, -3.853, 14.671], [-5.796, 1.293, 14.538], [-5.782, -3.947, 14.598], [-7.686, -3.094, 14.722], [-7.666, -8.274, 14.85], [-7.694, 2.174, 14.526], [-11.487, -4.773, 14.645], [-3.931, 0.435, 14.804], [-3.811, -4.746, 14.578], [-8.739, -0.277, 15.423], [-8.981, -5.635, 15.444], [-1.192, -0.377, 15.375], [-12.471, -2.163, 15.451], [-5.316, 3.028, 15.437], [-4.915, -2.261, 15.382], [-15.033, -8.745, 17.298], [-10.864, -0.251, 17.283], [-9.357, -2.564, 17.138], [-12.936, -4.536, 17.107], [-16.401, -6.529, 17.654], [-19.741, -8.372, 17.631], [-14.268, -1.999, 17.354], [-17.724, -3.94, 17.272], [-21.216, -5.779, 17.271], [-15.537, 0.382, 17.586], [-11.326, -6.76, 17.381], [-13.949, -6.623, 17.454], [-17.68, -8.122, 16.168], [-15.981, -10.89, 17.608], [-11.772, -2.514, 17.55], [-15.368, -4.269, 17.407], [-18.801, -6.075, 17.272], [-13.506, 0.391, 16.266], [-16.603, -1.817, 17.432], [-20.106, -3.686, 17.402], [-14.557, 2.517, 17.364], [-10.372, -4.661, 17.457], [-13.167, -7.766, 19.434], [-16.704, -9.603, 19.411], [-7.579, -1.637, 19.486], [-11.066, -3.536, 19.516], [-14.581, -5.383, 19.443], [-18.077, -7.308, 19.445], [-12.499, -1.123, 19.39], [-15.958, -3.05, 19.432], [-19.451, -4.929, 19.395], [-13.858, 1.205, 19.416], [-17.358, -0.673, 19.445], [-15.585, -7.54, 19.528], [-11.428, 0.948, 19.54], [-10.049, -1.376, 19.409], [-13.517, -3.266, 19.397], [-17.041, -5.162, 19.465], [-20.496, -7.043, 19.442], [-14.927, -0.923, 19.494], [-18.389, -2.806, 19.433], [-14.228, -9.885, 19.424], [-16.322, 1.486, 19.455], [-12.161, -5.625, 19.406], [-14.916, -8.705, 21.46], [-10.736, -0.2, 21.46], [-9.342, -2.563, 21.46], [-12.826, -4.453, 21.46], [-16.31, -6.343, 21.46], [-19.794, -8.233, 21.46], [-14.22, -2.09, 21.46], [-17.703, -3.98, 21.46], [-21.187, -5.87, 21.46], [-15.613, 0.272, 21.46], [-11.432, -6.815, 21.46], [-13.871, -6.579, 21.46], [-17.355, -8.469, 21.46], [-15.961, -10.831, 21.46], [-11.781, -2.326, 21.46], [-15.265, -4.216, 21.46], [-18.748, -6.106, 21.46], [-13.174, 0.036, 21.46], [-16.658, -1.854, 21.46], [-20.142, -3.744, 21.46], [-14.568, 2.398, 21.46], [-10.387, -4.689, 21.46], [-13.174, -7.76, 23.452], [-16.658, -9.65, 23.452], [-7.6, -1.618, 23.452], [-11.084, -3.508, 23.452], [-14.568, -5.398, 23.452], [-18.052, -7.288, 23.452], [-12.478, -1.145, 23.452], [-15.961, -3.035, 23.452], [-19.445, -4.925, 23.452], [-13.871, 1.217, 23.452], [-17.355, -0.673, 23.452], [-15.613, -7.524, 23.452], [-11.432, 0.981, 23.452], [-10.039, -1.382, 23.452], [-13.523, -3.272, 23.452], [-17.007, -5.162, 23.452], [-20.49, -7.052, 23.452], [-14.916, -0.909, 23.452], [-18.4, -2.799, 23.452], [-14.22, -9.886, 23.452], [-16.31, 1.454, 23.452], [-12.129, -5.634, 23.452]]}, "notes_on_the_results": {"warnings": ["The first layer has been pulled out of shape. For 2 of its 11 Co, the nearest atom of the film's other layers is 3.27 to 3.40 Å away, against 2.42 Å as it was laid. Parting the film just behind that layer wasn't calculated.", "In every placing that PET-MAD tried, some atom left its layer, so this interface is not abrupt."]}, "run_times": ["search of a film's placings with PET-MAD (196 atoms): 228 s on 16 vCPUs (AMD EPYC).", "r²SCAN+rVV10 relaxation of a slab, 5 runs (88 to 196 atoms): 77 to 1,531 s each on 16 vCPUs (AMD EPYC, Intel Xeon)."]}